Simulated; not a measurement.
{"formula": "Y5Co2Rh", "space_group": "I4/mcm", "property": "relaxed structure and formation energy", "method": {"name": "r²SCAN", "program": "dft", "known_error": "On magnetic metals in our tests, it missed measured formation enthalpies by 0.08 eV per atom and volumes by 2% on average. Its competing phases and elements may have used any of our builds. Put on one zero, their energies agreed within 0.13 meV per atom in nine of ten, but about one magnetic run in fifty ended in another state."}, "notes": ["A learned potential took the relaxation's first steps, and DFT finished it. No distortion of lower symmetry was looked for, except any that an order of spins or orbitals brings, so the crystal may be unstable against one.", "The hull is built from a list of measured and predicted phases of these elements, in the same method. Most of those were relaxed by a learned potential and then loosely by DFT, which in a few left the potential's cell as it was.", "In our tests the cohesive energies of 22 transition metals missed by 0.4 eV per atom on average, and a compound carries its elements' errors in proportion.", "The states at the Fermi level are averaged over about 0.1 eV.", "A label such as Y1 counts that element's sites, in the structure's order.", "The formation energy is relative to hcp Y (ferromagnetic in r²SCAN, unlike the real metal; the moments lower that metal by about 40 meV per Y atom), ferromagnetic fcc Co (lower in r²SCAN than its usual form) and fcc Rh.", "Our list of phases has no other structure of this formula, so none was compared.", "r²SCAN puts the magnetic metals Cr, Fe and Co too low in energy beside many of their compounds, so one that has been made can seem unstable, most of all where that element is among its competing phases. In our tests, the formation energies of CoSb, Co₂P, Zr₂Co, HfCo₂, FeGe, FeSi and Cr₃Si lay about 0.1 to 0.2 eV per atom above measured ones, but those of Pt's alloys with Cr or Fe (CrPt₃, FePt, FePt₃ and Fe₃Pt) lay about as far below.", "r²SCAN can give a metal moments that are too large, or that the real one lacks, and can choose the wrong order."], "caution": "Some of these results are doubtful; see the notes after them.", "structure": {"cell": {"a": 7.096, "c": 14.629}, "sites": [["Y", "4c", 0, 0, 0], ["Y", "16l", 0.1771, 0.6771, 0.1438], ["Co", "8h", 0.3916, 0.8916, 0], ["Rh", "4a", 0, 0, 0.25]], "relaxed_in": "r²SCAN", "before_relaxation": {"source": "a calculated one from the Alexandria database", "space_group": "I4/mcm", "cell": {"a": 7.143, "c": 14.355}, "sites": [["Y", "4c", 0, 0, 0], ["Y", "16l", 0.1771, 0.6771, 0.1418], ["Co", "8h", 0.3889, 0.8889, 0], ["Rh", "4a", 0, 0, 0.25]]}}, "values": {"formation_energy_eV_per_atom": -0.267, "energy_above_hull_meV_per_atom": 51, "cohesive_energy_eV_per_atom": 4.7, "band_gap_eV": 0.0, "states_at_fermi_level_per_eV_per_atom": 0.81, "unenhanced_sommerfeld_coefficient_mJ_per_K2_per_mol_of_atoms": 1.91, "density_g_per_cm3": 6.0, "volume_Å3_per_atom": 23.02, "magnetic_order": "antiferromagnetic", "kind_of_order_is_decided_in_this_method": true, "net_moment_μB_per_formula_unit": 0.0, "dimensions_of_bonding": 3, "is_polar": false, "nearest_neighbours_Å": {"Co–Co": 2.18, "Y–Co": 2.88, "Y–Rh": 3.04}, "neighbours": {"Y1": "4 Co at 2.88 Å, 8 Y at 3.35 Å and 2 Rh at 3.66 Å", "Y2": "3 Co (2 at 2.96 and 1 at 3.01 Å), 2 Rh at 3.04 Å and 8 Y at 3.35 to 3.70 Å", "Co": "1 Co at 2.18 Å and 8 Y (2 at 2.88, 4 at 2.96 and 2 at 3.01 Å)", "Rh": "10 Y (8 at 3.04 and 2 at 3.66 Å)"}, "lowest_mixture_of_other_formulas": [{"formula": "YCo", "space_group": "R-3m", "share_of_atoms": 0.5, "formation_energy_eV_per_atom": -0.116, "structure_is_from": "the Materials Project"}, {"formula": "Y3Rh", "space_group": "Pnma", "share_of_atoms": 0.5, "formation_energy_eV_per_atom": -0.52, "structure_is_from": "the Materials Project"}], "energy_above_that_mixture_meV_per_atom": 51}, "notes_on_the_results": {"notes": ["The relaxed crystal is itself among the listed phases, one from Alexandria.", "In its magnetic order, a distortion strains the crystal by up to 0.7%, which is averaged out in the structure that is given."]}, "run_times": {"relaxation_and_ground_state": ["The learned potential PET-OMat, first guess at the structure, which DFT may not use (16 atoms): 9 s on 4 vCPUs (AMD EPYC).", "r²SCAN single point, 2 runs (16 atoms): 18 s (147 k-points, light settings) and 39 s (32 k-points, spin-polarised) on 4 vCPUs (AMD EPYC).", "r²SCAN single point, 12 runs (spin-polarised): from 11 s (16 atoms, 128 k-points, light settings) to 84 s (32 atoms, 128 k-points) on 16 vCPUs (AMD EPYC), summing to 5.9 min.", "r²SCAN relaxation, 2 runs (spin-polarised): 45 s (16 atoms, 147 k-points, 5 steps) and 2.0 min (32 atoms, 60 k-points, 6 steps) on 16 vCPUs (AMD EPYC).", "r²SCAN single point, 2 runs (spin-polarised, light settings): 3.0 min (16 atoms, 147 k-points) and 3.2 min (32 atoms, 64 k-points) on 16 vCPUs (AMD EPYC).", "r²SCAN single point with band energies (32 atoms, 128 k-points, bands at 76 k-points, spin-polarised): 2.7 min on 16 vCPUs (AMD EPYC).", "Together these used 4.8 vCPU-hours."]}}